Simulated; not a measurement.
{"formula": "FeW(PO4)2", "space_group": "P2_1/m", "property": "refractive index and optical absorption", "method": {"name": "r²SCAN+U by independent particles, moved to HSE06's gap, without excitons, local fields, phonons or spin–orbit coupling", "program": "dft", "known_error": "We have no test on magnets, and in our tests on 54 other crystals with direct gaps over 1.2 eV, it missed the refractive index measured below the gap by 3% on average."}, "notes": ["Those differ slightly, which adds to the error of any difference between the runs, and can by itself fail a check.", "In a magnet one shift for all transitions is crude, and those within an ion's own shell, which colour many such crystals, are missing. If p, d or f levels of W form a band edge, spin–orbit coupling mixes them, which can brighten a weak or forbidden transition, though not one that parity forbids, and can shrink the spread between polarisations.", "Spin–orbit coupling, which is left out, may change the gap and this spectrum.", "The onsets share the error of HSE06's gap. In our tests on 44 magnetic insulators of 3d metals, HSE06 missed the measured gap, mostly an edge of absorption, by 0.7 eV on average, and was usually too wide.", "Coordinates of k are in the reciprocal axes of the conventional cell.", "The remaining notes are on the crystal's structure and ground state.", "The gap in r²SCAN+U may be too narrow, but a U on Mo or W can also open a gap in a crystal that is really a metal.", "The magnetic orders were compared without spin–orbit coupling, which is strong on W, and can change which is lowest.", "r²SCAN+U can choose the wrong magnetic order, or give one to a crystal that really has none."], "caution": "Some of these results are doubtful; see the notes after them.", "values": {"refractive_index_at_long_wavelengths": 1.83, "electronic_permittivity": 3.35, "refractive_index_at_589_nm": 1.86, "refractive_index_at_589_nm_by_polarisation": {"at 36° from a": 1.84, "at 39° from c": 1.87, "along b": 1.88}, "birefringence_at_long_wavelengths": 0.035, "birefringence_at_589_nm": 0.048, "abbe_number": null, "onset_of_direct_absorption_at_1_per_μm_eV": 3.53, "onset_above_band_gap_eV": 1.89, "onset_of_direct_absorption_at_10_per_μm_eV": 4.56, "direct_absorption_at_589_nm_per_μm": 0.055, "efficiency_of_an_ideal_solar_cell_0.5_μm_thick_by_direct_absorption_percent": 3.1}, "structure": {"cell": {"a": 4.902, "b": 5.916, "c": 9.954, "beta": 92.96}, "sites": [["Fe", "2e", 0.0671, 0.25, 0.2253], ["W", "2e", 0.4234, 0.25, 0.7203], ["P", "2e", 0.6093, 0.25, 0.4151], ["P", "2e", 0.8638, 0.25, 0.9089], ["O", "2e", 0.1603, 0.25, 0.8732], ["O", "2e", 0.304, 0.25, 0.3924], ["O", "2e", 0.6943, 0.25, 0.5638], ["O", "2e", 0.8385, 0.25, 0.0582], ["O", "4f", 0.2562, 0.5441, 0.6583], ["O", "4f", 0.2992, 0.5519, 0.1642]], "relaxed_in": "r²SCAN+U (U = 2.5 eV on Fe and 3 eV on W)", "starting_structure": "a calculated one from the Materials Project"}, "ground_state": {"method": "r²SCAN+U", "program": "dft", "energy_above_hull_meV_per_atom": 54, "magnetic_order": "antiferromagnetic"}, "notes_on_the_results": {"notes": ["Every transition is moved up by 0.12 eV, which makes the least direct gap 1.76 eV, as in HSE06. The band gap in HSE06 is 1.65 eV, and without phonons nothing is absorbed between the two.", "The transition across r²SCAN+U's least direct gap, at the zone-boundary point k = (0.5, 0, −0.5), is forbidden or nearly so: its Kane energy 2|p|²/m is under 0.01 eV. No transition at that point up to 3.0 eV higher has a mean Kane energy of 1 eV.", "Direct absorption that is under 1 per μm, but can still matter in a thick piece, begins at the least direct gap of 1.76 eV.", "Some polarisation reaches 1 per μm at 2.94 eV, but from 3.11 to 3.49 eV none does, and only at 3.82 eV do they all. The first polarisation lies at 32° from a and the last along b, 90° apart. In between, the strongest absorption falls back to 0.19 per μm, at 3.18 eV.", "Up to 9 eV, the mean ε₂, smoothed, has peaks of 0.78 at 4.6 eV, 0.80 at 5.0 eV, 1.8 at 6.3 eV and 2.6 at 8.3 eV.", "Light of 589 nm lies above the direct gap, so the index there is the real part of a complex one, which we haven't tested and which can change fast with the wavelength. The mean index rises by 0.0265 from 656 to 486 nm, for an Abbe number of 32.6, which doesn't count, since the crystal absorbs at or near those wavelengths.", "Sunlight (AM1.5G) offers 24.2 mA/cm² above the band gap of 1.65 eV, of which a film 500 nm thick on a mirror, with no reflection at its front, absorbs 2.6 by direct transitions. With only the radiative loss of a perfect absorber with that gap, a film's efficiency would be 3.1%.", "A weaker band lies below the main absorption, and the onset at 1 per μm may be either's.", "HSE06 can hold up moments and open a false gap in a compound of a 4d or 5d metal that is really a metal, as many ruthenates and molybdates are.", "The remaining notes are on the crystal's structure and ground state.", "The lowest calculated mixture of competing phases rests on the fitted energy of W, with which that metal's compounds are usually off by 0.1 eV for each of its atoms, and seldom by over 0.3. Alloys and other metal-rich compounds of W are left out in r²SCAN+U, and one of them might lower the mixture."]}, "run_times": {"this_property": ["HSE06 single point with band energies (24 atoms, 30 k-points, bands at 8 k-points, spin-polarised): 2.8 min on 16 vCPUs (AMD EPYC).", "PBEsol+U single point, 2 runs (24 atoms, 12 k-points, spin-polarised): 16 to 24 s each on 4 vCPUs (AMD EPYC).", "PBEsol+U search for the lowest filling of the orbitals (24 atoms, 12 k-points, spin-polarised, light settings): 2.3 min on 4 vCPUs (AMD EPYC).", "HSE06 single point with band energies (24 atoms, 30 k-points, bands at 8 k-points, spin-polarised): 7.4 min on 16 vCPUs (AMD EPYC).", "r²SCAN+U single point with independent-particle optics, 2 runs (24 atoms, 140 k-points, spin-polarised): 2.1 min (1 k-point for the optics, 53 empty bands) and 22 min (86 empty bands) on 16 vCPUs (AMD EPYC).", "Together these used 9.4 vCPU-hours."]}}